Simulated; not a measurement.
{"formula": "BaPtGe2", "space_group": "Cmcm", "property": "optical response and colour of a metal", "method": {"name": "r²SCAN", "program": "dft", "known_error": "In our tests on 21 metals, its reflectance near 633 nm missed the measured one by 4 percentage points in the median, but by 19 to 28 in copper, TiN and AuAl₂, and in an earlier test by 38 in VN."}, "notes": ["The spectrum is that of independent particles, without local fields or spin–orbit coupling. The free electrons' damping isn't calculated, but taken as 0.1 eV. The transitions between bands are smeared by 0.1 eV, and their lifetimes, which would smooth peaks and dips, are left out.", "A reflectance is a flat surface's at normal incidence, and the colour is that of its mirror reflection in daylight. They and ε are means over polarisations. The film is free-standing and has that mean ε, and the sunlight is AM1.5G. The sphere is far smaller than the wavelength, and a value for a range is a mean over photon energy.", "The lowest plasmon is taken as the first energy at which ε₁ rises through zero with an ε₂ under 2, or under 5 if that zero is sharp. The strongest peak of energy loss can lie far higher. Over 8 eV ε₁ often grazes zero, so the plasmon can be many eV wide, and another zero could have counted. Its energy hasn't been tested against measurement."], "structure": {"cell": {"a": 4.724, "b": 17.893, "c": 4.426}, "sites": [["Ba", "4c", 0, 0.1073, 0.25], ["Pt", "4c", 0, 0.3171, 0.25], ["Ge", "4c", 0, 0.4594, 0.25], ["Ge", "4c", 0, 0.7505, 0.25]], "relaxed_in": "r²SCAN", "starting_structure": "a calculated one from the Alexandria database"}, "values": {"unscreened_plasma_energy_of_free_electrons_eV": 4.15, "least_unscreened_plasma_energy_over_polarisations_eV": 2.33, "polarisation_of_plasmon_and_onset": "along c", "lowest_plasmon_eV": 12.22, "interband_onset_eV": null, "reflectance_percent": {"450 nm": 43, "550 nm": 43, "633 nm": 46, "650 nm": 47}, "permittivity_at_633_nm": {"ε1": -0.05, "ε2": 12}, "interband_ε2": {"0.5 eV": 41, "0.75 eV": 29, "1 eV": 21, "1.25 eV": 17, "1.5 eV": 16, "2 eV": 12, "3 eV": 9.8, "5 eV": 6.6}, "plasmonic_quality_−ε1/ε2_at_633_nm": 0.0, "colour_CIELAB": {"L*": 72, "a*": 2, "b*": 1, "C*": 2}, "sunlight_absorbed_by_an_opaque_piece_percent": 47, "daylight_through_a_10_nm_film_percent": 35, "width_of_hyperbolic_range_eV": 0.0, "absorption_of_a_small_sphere_in_water_um2_per_um3": {"400 to 700 nm": 20, "700 to 1350 nm": 8.3}, "mean_interband_ε2_from_800_to_2500_nm": 23}, "ground_state": {"method": "r²SCAN", "program": "dft", "energy_above_hull_meV_per_atom": 39, "magnetic_order": "none"}, "notes_on_the_results": {"notes": ["The free electrons' plasma energy is 4.15 eV (4.3 along a, 2.3 along b and 5.3 along c). The plasmon is given for light polarised along c, where the crystal conducts best. That polarisation's ε₁ first rises through zero at 1.92 eV, but with an ε₂ of 10 that is too damped to count as a plasmon. The lowest zero that is sharp, or has little loss, is the plasmon at 12.22 eV.", "For light polarised along c, the ε₂ of the transitions between bands is already over 1 at 0.3 eV, the lowest energy that is looked at, so no onset is given. A clear window, in which it stays under 1 just above the plasmon, is looked for only where the plasmon lies under 5 eV.", "At 633 nm, by axis, ε is −1.3 + 12i along a, 0.60 + 15i along b and 0.57 + 10i along c. Depending on the polarisation, it reflects 47% along a, 49% along b and 42% along c, a contrast of 7 points.", "The absorption of a small sphere of it in water has no strong, clear peak between 0.5 and 5 eV, but rises to 57 μm² per μm³ by 5 eV. The sphere's plasmon needs ε₁ near −3.5 and a small ε₂.", "From 2.74 eV to 7.22 eV, ε₁ is negative for one polarisation and positive for another, and that is the widest of several such stretches. But to count as hyperbolic it has to be larger in size than ε₂ in both, and no such range is 0.05 eV wide. Within that stretch it comes nearest at 3.20 eV, where ε is 2.5 + 7.8i along a, 1.5 + 10i along b and −2.7 + 10i along c."]}, "run_times": {"this_property": ["r²SCAN single point with independent-particle optics (8 atoms, 320 k-points, 160-point k-mesh for the optics, 131 bands, k·p interpolation between the k-points): 92 s on 4 vCPUs (AMD EPYC)."]}}